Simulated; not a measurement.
{"material": "amorphous Mg₀.₈Hf₀.₂O₁.₂ on Si", "family": "amorphous insulators on silicon, germanium and other cubic channels", "design": {"channel": "Si", "host": "Mg", "guest": "Hf", "share": 0.2, "nitrogen": 0}, "what": "one periodic stack of amorphous Mg₀.₈Hf₀.₂O₁.₂ and Si(001), with two interfaces", "formula": "Hf12Mg48O88Si88", "method": "A stack is periodic, with two abrupt interfaces on Si(001), and has no native oxide, interlayer, hydrogen or fixed charge. The insulator has just enough extra anions to take the electrons of the faces' cut bonds. The insulator was melted and quenched between the faces by the learned potential PET-MAD, with every mass set to 25 u, under restraints that keep the channel whole, its back bonds free of anions, the anions apart and the film unpolarised. Then r²SCAN relaxed it for up to about eight steps at one k-point, with the channel's inner planes held, and lined up the two sides by the potentials at their atoms. The insulator's edges are medians over 6 cells of the glass alone, which PET-MAD quenched and r²SCAN relaxed. They are from PBE0 with 1/ε∞ of exact exchange, in one snapshot of PET-MAD's zero-point and 300 K vibrations. The channel's edges are HSE06's at r²SCAN's lattice, with the valence edge raised as spin–orbit coupling raises r²SCAN's. The code is our DFT code, but for the channel's lattice and spin–orbit shift and the glass's ε∞, which are VASP's.", "check_against_measurements": {"summary": "This method failed its check, against internal photoemission from one group on 12 channels and photoemission from seven groups on silicon. Between channels, a change in the insulator's conduction edge over the channel's valence edge was 0.68 eV off (root mean square), where 0.5 was allowed and predicting no change gives 0.70. A change of insulator was 0.69 eV off for electrons, against 0.64, and 0.87 for holes, against 0.92. Without silica, both were about twice as far off as predicting no change. Against internal photoemission, the conduction edges of insulators other than silica lay 0.5 eV too low on silicon, on average, and 0.5 eV too high on germanium. Barriers for holes were 0.7 eV too high on average, and Al₂O₃'s and HfO₂'s on silicon 0.9 to 2.3 eV too high. Nine of the alloy channels weren't compared, SiGe among them. The channel's gap, which the barrier for electrons subtracts, is unchecked, as are the density, the permittivity and the bonds.", "properties": {}}, "caveats": ["The potential feels no long-range field, and it sets where the ions near the interface end up, and so the interface's dipole. Melting eight pairs again in r²SCAN moved their mean barriers by up to 0.7 eV, and the standard errors leave that out.", "A stack has a gap if r²SCAN gives it over 0.3 eV at its one k-point. The others are averaged in, and the mean is unsound if they are the majority.", "By our own rule, a cell is partly crystallised if its cations' strongest Bragg peak is over half a perfect crystal's. Glassy ones have 0.15 to 0.4 of it, and some lie between.", "The hybrid's gaps of these glasses can miss those of real films by about 2 eV either way. Silica's is 9.9 eV against a measured 8.9 (Afanas'ev and Stesmans, 2000)."], "against_photoemission": "This very pair wasn't compared. In the check's MgO on Si, the insulator's conduction edge over the channel's valence edge is 0.80 eV below one group's measured value, and the barrier for holes is 0.31 eV above what follows from that group's gap of the insulator. This design may miss by another amount.", "this_stack": {"electron_barrier_ev": 1.242, "hole_barrier_ev": 3.579, "r2scan_gap_at_one_k_point_ev": 1.233}, "mean_of_all_stacks": {"electron_barrier_ev": 1.344, "hole_barrier_ev": 3.477, "percent_with_a_gap": 100.0}, "partly_crystallised": false, "strongest_bragg_peak_of_the_cations": 0.198, "mean_atom_of_the_channel_faces": {"bonds_to_insulator_anions": 2.062, "bonds_to_insulator_cations": 0.125, "bonds_along_the_face": 0.0, "share_with_under_four_bonds": 0.0}, "largest_force_left_ev_angstrom": 0.064, "quench_ps": 14.1, "structure_from_learned_potential": {"lattice_angstrom": [[10.88, 0.0, 0.0], [0.0, 10.88, 0.0], [0.0, 0.0, 30.98]], "sites_fractional": [["Si", 0.0243, 0.0192, 0.4466], ["Si", 0.251, 0.2112, 0.4467], ["Si", 0.9936, 0.4897, 0.4343], ["Si", 0.2819, 0.7717, 0.4454], ["Si", 0.4892, 0.9779, 0.4351], ["Si", 0.7656, 0.2923, 0.4374], ["Si", 0.5194, 0.5141, 0.4373], ["Si", 0.7304, 0.7188, 0.4375], ["Si", 0.1437, 0.3687, 0.4005], ["Si", 0.3769, 0.1181, 0.394], ["Si", 0.1272, 0.8732, 0.4014], ["Si", 0.3765, 0.629, 0.3973], ["Si", 0.6243, 0.3808, 0.3909], ["Si", 0.8747, 0.1255, 0.4017], ["Si", 0.6291, 0.8664, 0.3941], ["Si", 0.8775, 0.6247, 0.3924], ["Si", 0.0038, 0.2499, 0.3549], ["Si", 0.2459, 0.996, 0.352], ["Si", 0.004, 0.7551, 0.3527], ["Si", 0.2528, 0.5002, 0.3534], ["Si", 0.4987, 0.2487, 0.351], ["Si", 0.7535, 0.0022, 0.3536], ["Si", 0.499, 0.7487, 0.3506], ["Si", 0.7522, 0.5025, 0.3486], ["Si", 0.125, 0.125, 0.3073], ["Si", 0.375, 0.375, 0.3073], ["Si", 0.125, 0.625, 0.3073], ["Si", 0.375, 0.875, 0.3073], ["Si", 0.625, 0.125, 0.3073], ["Si", 0.875, 0.375, 0.3073], ["Si", 0.625, 0.625, 0.3073], ["Si", 0.875, 0.875, 0.3073], ["Si", 0.0, 0.0, 0.2634], ["Si", 0.25, 0.25, 0.2634], ["Si", 0.0, 0.5, 0.2634], ["Si", 0.25, 0.75, 0.2634], ["Si", 0.5, 0.0, 0.2634], ["Si", 0.75, 0.25, 0.2634], ["Si", 0.5, 0.5, 0.2634], ["Si", 0.75, 0.75, 0.2634], ["Si", 0.125, 0.375, 0.2195], ["Si", 0.375, 0.125, 0.2195], ["Si", 0.125, 0.875, 0.2195], ["Si", 0.375, 0.625, 0.2195], ["Si", 0.625, 0.375, 0.2195], ["Si", 0.875, 0.125, 0.2195], ["Si", 0.625, 0.875, 0.2195], ["Si", 0.875, 0.625, 0.2195], ["Si", 0.0, 0.25, 0.1756], ["Si", 0.25, 0.0, 0.1756], ["Si", 0.0, 0.75, 0.1756], ["Si", 0.25, 0.5, 0.1756], ["Si", 0.5, 0.25, 0.1756], ["Si", 0.75, 0.0, 0.1756], ["Si", 0.5, 0.75, 0.1756], ["Si", 0.75, 0.5, 0.1756], ["Si", 0.125, 0.125, 0.1317], ["Si", 0.375, 0.375, 0.1317], ["Si", 0.125, 0.625, 0.1317], ["Si", 0.375, 0.875, 0.1317], ["Si", 0.625, 0.125, 0.1317], ["Si", 0.875, 0.375, 0.1317], ["Si", 0.625, 0.625, 0.1317], ["Si", 0.875, 0.875, 0.1317], ["Si", 0.9936, 0.0019, 0.0886], ["Si", 0.2429, 0.2597, 0.0889], ["Si", 0.9996, 0.5008, 0.0872], ["Si", 0.254, 0.7479, 0.0867], ["Si", 0.5012, 0.9995, 0.0875], ["Si", 0.7478, 0.257, 0.0875], ["Si", 0.4987, 0.5007, 0.0853], ["Si", 0.7528, 0.7543, 0.0858], ["Si", 0.1297, 0.3892, 0.0421], ["Si", 0.375, 0.1358, 0.0487], ["Si", 0.126, 0.8811, 0.047], ["Si", 0.368, 0.6166, 0.0387], ["Si", 0.6343, 0.3858, 0.0398], ["Si", 0.8702, 0.1305, 0.0446], ["Si", 0.6305, 0.8841, 0.0406], ["Si", 0.8848, 0.6315, 0.0417], ["Si", 0.0133, 0.2399, 0.0031], ["Si", 0.229, 0.0315, 0.0078], ["Si", 0.0293, 0.7454, 0.9998], ["Si", 0.2352, 0.5353, 0.9769], ["Si", 0.508, 0.245, 0.0032], ["Si", 0.7212, 0.0478, 0.9965], ["Si", 0.5206, 0.7324, 0.0028], ["Si", 0.7517, 0.5289, 0.9937], ["Mg", 0.8239, 0.9144, 0.5179], ["O", 0.7275, 0.8159, 0.9045], ["O", 0.6359, 0.6319, 0.9862], ["Mg", 0.0664, 0.7528, 0.9082], ["Mg", 0.1839, 0.9175, 0.6952], ["Mg", 0.8976, 0.8868, 0.72], ["O", 0.4267, 0.5297, 0.6694], ["Mg", 0.4281, 0.8722, 0.7403], ["Hf", 0.226, 0.8196, 0.8278], ["O", 0.2644, 0.227, 0.7123], ["Mg", 0.1612, 0.0285, 0.9124], ["Mg", 0.2325, 0.5473, 0.8832], ["O", 0.7755, 0.1331, 0.6921], ["O", 0.1286, 0.6918, 0.7955], ["Mg", 0.4167, 0.0679, 0.5241], ["O", 0.4848, 0.158, 0.6611], ["Mg", 0.3436, 0.8807, 0.6144], ["O", 0.536, 0.3133, 0.7372], ["Hf", 0.5352, 0.3104, 0.8065], ["O", 0.2742, 0.9811, 0.962], ["Mg", 0.7782, 0.7591, 0.8478], ["O", 0.3228, 0.7001, 0.6056], ["Hf", 0.0962, 0.402, 0.5829], ["Mg", 0.9716, 0.1345, 0.5382], ["O", 0.129, 0.1261, 0.455], ["Mg", 0.4383, 0.5523, 0.6005], ["Hf", 0.1615, 0.3661, 0.6909], ["O", 0.9513, 0.272, 0.9564], ["O", 0.4809, 0.388, 0.5737], ["O", 0.048, 0.2097, 0.7828], ["O", 0.1338, 0.6516, 0.9765], ["Mg", 0.298, 0.1504, 0.652], ["Mg", 0.031, 0.0023, 0.6356], ["O", 0.5565, 0.0049, 0.7376], ["O", 0.6368, 0.8448, 0.8216], ["Hf", 0.9865, 0.643, 0.6327], ["O", 0.8077, 0.3026, 0.7518], ["O", 0.2159, 0.993, 0.6377], ["Mg", 0.5795, 0.9425, 0.5816], ["Mg", 0.2504, 0.2598, 0.9516], ["O", 0.3359, 0.5568, 0.937], ["Mg", 0.778, 0.4705, 0.6059], ["O", 0.5957, 0.5441, 0.8968], ["Mg", 0.529, 0.1905, 0.9086], ["O", 0.0084, 0.2757, 0.6958], ["O", 0.0291, 0.0088, 0.7053], ["Mg", 0.6871, 0.2922, 0.703], ["O", 0.0494, 0.5932, 0.5756], ["O", 0.9861, 0.9823, 0.4956], ["Mg", 0.4913, 0.7294, 0.8119], ["O", 0.3204, 0.214, 0.4943], ["O", 0.9751, 0.8273, 0.6284], ["O", 0.3831, 0.8843, 0.8054], ["O", 0.6296, 0.6115, 0.4545], ["Mg", 0.6216, 0.6956, 0.9261], ["O", 0.4705, 0.4453, 0.4802], ["Mg", 0.5896, 0.4629, 0.5287], ["Mg", 0.6472, 0.9526, 0.8758], ["O", 0.1653, 0.4196, 0.9505], ["Hf", 0.6245, 0.9957, 0.6762], ["O", 0.579, 0.1339, 0.8133], ["Mg", 0.3853, 0.7416, 0.5419], ["Mg", 0.1403, 0.6044, 0.5204], ["O", 0.4853, 0.7835, 0.9548], ["Mg", 0.0312, 0.3646, 0.8172], ["O", 0.3321, 0.6604, 0.8411], ["O", 0.6878, 0.5288, 0.7247], ["O", 0.7227, 0.8339, 0.563], ["O", 0.951, 0.1354, 0.6045], ["Hf", 0.5041, 0.5231, 0.7286], ["O", 0.8004, 0.0885, 0.5326], ["O", 0.9772, 0.5102, 0.7796], ["O", 0.811, 0.5867, 0.8404], ["O", 0.4823, 0.6983, 0.748], ["O", 0.9186, 0.343, 0.8726], ["O", 0.4106, 0.915, 0.5566], ["Mg", 0.6789, 0.0014, 0.7875], ["O", 0.6936, 0.2758, 0.9053], ["Mg", 0.5435, 0.2549, 0.6097], ["O", 0.7412, 0.8494, 0.6893], ["O", 0.5246, 0.63, 0.5491], ["O", 0.1359, 0.1477, 0.9891], ["O", 0.8152, 0.5007, 0.9461], ["Mg", 0.6529, 0.1499, 0.5096], ["O", 0.2139, 0.7497, 0.7101], ["O", 0.7568, 0.5102, 0.5449], ["O", 0.7901, 0.0532, 0.8594], ["O", 0.7801, 0.7717, 0.4826], ["Hf", 0.8564, 0.1784, 0.9027], ["O", 0.0142, 0.5406, 0.4829], ["O", 0.7097, 0.3024, 0.4865], ["O", 0.7872, 0.0418, 0.9495], ["O", 0.1208, 0.5546, 0.669], ["Mg", 0.3839, 0.8984, 0.9243], ["O", 0.885, 0.3849, 0.4462], ["Mg", 0.2809, 0.5268, 0.7982], ["O", 0.2027, 0.3103, 0.6291], ["O", 0.4466, 0.4746, 0.7883], ["Mg", 0.4642, 0.4432, 0.917], ["O", 0.4545, 0.3214, 0.8679], ["Mg", 0.4426, 0.1573, 0.7247], ["Mg", 0.3629, 0.3692, 0.5236], ["Hf", 0.9082, 0.1605, 0.7383], ["Hf", 0.198, 0.1075, 0.767], ["Mg", 0.954, 0.9849, 0.8322], ["Mg", 0.6939, 0.6835, 0.534], ["Mg", 0.9961, 0.4393, 0.9252], ["O", 0.4868, 0.0169, 0.8913], ["Mg", 0.2847, 0.2747, 0.8529], ["Mg", 0.7595, 0.6707, 0.6958], ["O", 0.9938, 0.0459, 0.8962], ["O", 0.2164, 0.8569, 0.891], ["Mg", 0.7684, 0.1368, 0.5914], ["Mg", 0.9015, 0.2652, 0.6455], ["O", 0.2303, 0.4639, 0.5449], ["O", 0.244, 0.1747, 0.8988], ["O", 0.937, 0.7022, 0.7107], ["O", 0.9487, 0.4319, 0.6244], ["Mg", 0.7975, 0.4702, 0.7762], ["O", 0.5564, 0.1307, 0.5627], ["O", 0.497, 0.8974, 0.647], ["Mg", 0.879, 0.4234, 0.5107], ["O", 0.7205, 0.3042, 0.6282], ["Mg", 0.2867, 0.6453, 0.6649], ["O", 0.9561, 0.8098, 0.8563], ["O", 0.1949, 0.4194, 0.8386], ["O", 0.306, 0.002, 0.7288], ["O", 0.6862, 0.3934, 0.8205], ["O", 0.5998, 0.1357, 0.9838], ["O", 0.7137, 0.9992, 0.6206], ["O", 0.8, 0.6364, 0.6344], ["Mg", 0.4348, 0.0427, 0.8303], ["O", 0.1329, 0.9735, 0.806], ["O", 0.256, 0.7182, 0.494], ["O", 0.438, 0.2942, 0.9583], ["O", 1.0, 0.3132, 0.5393], ["Mg", 0.8746, 0.9104, 0.918], ["Hf", 0.7426, 0.449, 0.8791], ["Mg", 0.9866, 0.6281, 0.8328], ["O", 0.9768, 0.8161, 0.9574], ["Mg", 0.7898, 0.8326, 0.6215], ["O", 0.06, 0.5863, 0.8892], ["O", 0.2132, 0.4828, 0.7403], ["O", 0.8579, 0.9996, 0.7715], ["Hf", 0.0877, 0.6255, 0.7369], ["O", 0.3842, 0.8817, 0.4548], ["O", 0.5426, 0.0471, 0.4774], ["O", 0.3334, 0.1757, 0.8017]]}, "structure_after_r2scan": {"lattice_angstrom": [[10.88, 0.0, 0.0], [0.0, 10.88, 0.0], [0.0, 0.0, 30.98]], "sites_fractional": [["Si", 0.0196, 0.016, 0.4458], ["Si", 0.2454, 0.2071, 0.4458], ["Si", 0.9896, 0.4863, 0.4341], ["Si", 0.2769, 0.768, 0.444], ["Si", 0.4853, 0.9725, 0.4342], ["Si", 0.7631, 0.2882, 0.4364], ["Si", 0.5164, 0.5108, 0.4363], ["Si", 0.7287, 0.7137, 0.4369], ["Si", 0.1419, 0.3672, 0.401], ["Si", 0.3746, 0.1155, 0.3939], ["Si", 0.1239, 0.8712, 0.4011], ["Si", 0.3742, 0.6266, 0.3969], ["Si", 0.6216, 0.3776, 0.3905], ["Si", 0.8719, 0.1225, 0.4013], ["Si", 0.6283, 0.8633, 0.3943], ["Si", 0.8764, 0.622, 0.392], ["Si", 0.0023, 0.2486, 0.3548], ["Si", 0.2442, 0.9941, 0.3517], ["Si", 0.0022, 0.7532, 0.3521], ["Si", 0.2509, 0.4981, 0.353], ["Si", 0.4962, 0.2462, 0.3506], ["Si", 0.7515, 0.9998, 0.3531], ["Si", 0.4976, 0.7471, 0.3504], ["Si", 0.7501, 0.5004, 0.3484], ["Si", 0.125, 0.125, 0.3073], ["Si", 0.375, 0.375, 0.3073], ["Si", 0.125, 0.625, 0.3073], ["Si", 0.375, 0.875, 0.3073], ["Si", 0.625, 0.125, 0.3073], ["Si", 0.875, 0.375, 0.3073], ["Si", 0.625, 0.625, 0.3073], ["Si", 0.875, 0.875, 0.3073], ["Si", 0.0, 0.0, 0.2634], ["Si", 0.25, 0.25, 0.2634], ["Si", 0.0, 0.5, 0.2634], ["Si", 0.25, 0.75, 0.2634], ["Si", 0.5, 0.0, 0.2634], ["Si", 0.75, 0.25, 0.2634], ["Si", 0.5, 0.5, 0.2634], ["Si", 0.75, 0.75, 0.2634], ["Si", 0.125, 0.375, 0.2195], ["Si", 0.375, 0.125, 0.2195], ["Si", 0.125, 0.875, 0.2195], ["Si", 0.375, 0.625, 0.2195], ["Si", 0.625, 0.375, 0.2195], ["Si", 0.875, 0.125, 0.2195], ["Si", 0.625, 0.875, 0.2195], ["Si", 0.875, 0.625, 0.2195], ["Si", 0.0, 0.25, 0.1756], ["Si", 0.25, 0.0, 0.1756], ["Si", 0.0, 0.75, 0.1756], ["Si", 0.25, 0.5, 0.1756], ["Si", 0.5, 0.25, 0.1756], ["Si", 0.75, 0.0, 0.1756], ["Si", 0.5, 0.75, 0.1756], ["Si", 0.75, 0.5, 0.1756], ["Si", 0.125, 0.125, 0.1317], ["Si", 0.375, 0.375, 0.1317], ["Si", 0.125, 0.625, 0.1317], ["Si", 0.375, 0.875, 0.1317], ["Si", 0.625, 0.125, 0.1317], ["Si", 0.875, 0.375, 0.1317], ["Si", 0.625, 0.625, 0.1317], ["Si", 0.875, 0.875, 0.1317], ["Si", 0.9946, 0.9998, 0.0889], ["Si", 0.2431, 0.2589, 0.0882], ["Si", 0.0009, 0.4995, 0.087], ["Si", 0.2548, 0.7463, 0.0869], ["Si", 0.5016, 0.9983, 0.0877], ["Si", 0.7477, 0.2558, 0.0876], ["Si", 0.4979, 0.5007, 0.0852], ["Si", 0.7528, 0.7527, 0.086], ["Si", 0.127, 0.3853, 0.0402], ["Si", 0.3728, 0.1312, 0.0485], ["Si", 0.1234, 0.8756, 0.0472], ["Si", 0.3669, 0.6157, 0.0383], ["Si", 0.631, 0.3821, 0.0397], ["Si", 0.8693, 0.1264, 0.0454], ["Si", 0.6295, 0.8804, 0.0407], ["Si", 0.8826, 0.6278, 0.0418], ["Si", 0.0104, 0.2328, 0.0031], ["Si", 0.2266, 0.0251, 0.0079], ["Si", 0.0271, 0.7389, 0.9995], ["Si", 0.2301, 0.5233, 0.979], ["Si", 0.5075, 0.2381, 0.0032], ["Si", 0.722, 0.0416, 0.998], ["Si", 0.5198, 0.729, 0.003], ["Si", 0.7482, 0.5241, 0.9942], ["Mg", 0.817, 0.9085, 0.5174], ["O", 0.7203, 0.8067, 0.9038], ["O", 0.6343, 0.6281, 0.9862], ["Mg", 0.0611, 0.7415, 0.9083], ["Mg", 0.1684, 0.9078, 0.6935], ["Mg", 0.8835, 0.8759, 0.7184], ["O", 0.4146, 0.5199, 0.6678], ["Mg", 0.408, 0.8578, 0.7397], ["Hf", 0.2157, 0.8073, 0.8281], ["O", 0.2521, 0.2168, 0.7115], ["Mg", 0.1554, 0.0199, 0.9127], ["Mg", 0.2229, 0.5299, 0.8855], ["O", 0.7552, 0.1178, 0.6936], ["O", 0.1175, 0.6837, 0.7941], ["Mg", 0.4089, 0.0626, 0.5227], ["O", 0.4711, 0.1473, 0.66], ["Mg", 0.3297, 0.8724, 0.6126], ["O", 0.5236, 0.3014, 0.7364], ["Hf", 0.5278, 0.299, 0.8056], ["O", 0.2701, 0.9722, 0.9622], ["Mg", 0.7703, 0.7481, 0.8475], ["O", 0.3097, 0.6918, 0.6036], ["Hf", 0.0867, 0.3994, 0.5823], ["Mg", 0.9605, 0.1316, 0.5371], ["O", 0.1231, 0.1235, 0.4551], ["Mg", 0.4259, 0.5452, 0.5989], ["Hf", 0.1496, 0.3552, 0.6903], ["O", 0.9473, 0.2629, 0.9563], ["O", 0.4719, 0.3818, 0.5724], ["O", 0.0345, 0.1977, 0.7821], ["O", 0.129, 0.6428, 0.9765], ["Mg", 0.2843, 0.1407, 0.6511], ["Mg", 0.0166, 0.9937, 0.6341], ["O", 0.538, 0.9897, 0.7366], ["O", 0.6271, 0.8317, 0.8206], ["Hf", 0.9718, 0.6346, 0.633], ["O", 0.7966, 0.2941, 0.7494], ["O", 0.202, 0.9843, 0.6362], ["Mg", 0.5675, 0.9353, 0.5809], ["Mg", 0.2474, 0.253, 0.9511], ["O", 0.3335, 0.5444, 0.9387], ["Mg", 0.7639, 0.4625, 0.6053], ["O", 0.5914, 0.5337, 0.8965], ["Mg", 0.5205, 0.1801, 0.907], ["O", 0.9958, 0.265, 0.6946], ["O", 0.0125, 0.9989, 0.7029], ["Mg", 0.674, 0.2806, 0.7018], ["O", 0.039, 0.5892, 0.5758], ["O", 0.9797, 0.9777, 0.4947], ["Mg", 0.4801, 0.7172, 0.8114], ["O", 0.3133, 0.2095, 0.4938], ["O", 0.9604, 0.8185, 0.6276], ["O", 0.3715, 0.8722, 0.8051], ["O", 0.6268, 0.6073, 0.4541], ["Mg", 0.6152, 0.6859, 0.9256], ["O", 0.4647, 0.4417, 0.4789], ["Mg", 0.58, 0.4587, 0.5281], ["Mg", 0.6392, 0.9422, 0.8744], ["O", 0.1604, 0.4118, 0.9477], ["Hf", 0.6088, 0.9841, 0.6755], ["O", 0.5696, 0.1211, 0.8118], ["Mg", 0.3771, 0.7364, 0.5402], ["Mg", 0.1313, 0.6029, 0.5206], ["O", 0.482, 0.777, 0.9547], ["Mg", 0.0218, 0.3535, 0.8166], ["O", 0.3201, 0.6484, 0.8414], ["O", 0.6727, 0.5201, 0.7248], ["O", 0.7116, 0.8279, 0.5619], ["O", 0.9395, 0.1286, 0.6034], ["Hf", 0.4893, 0.5107, 0.7279], ["O", 0.7913, 0.0812, 0.532], ["O", 0.9685, 0.4987, 0.7785], ["O", 0.803, 0.576, 0.8395], ["O", 0.4638, 0.6844, 0.7477], ["O", 0.9117, 0.3341, 0.8726], ["O", 0.3983, 0.9101, 0.5552], ["Mg", 0.665, 0.9861, 0.7846], ["O", 0.6866, 0.2646, 0.9046], ["Mg", 0.531, 0.247, 0.6089], ["O", 0.7261, 0.8378, 0.6889], ["O", 0.5158, 0.6249, 0.5482], ["O", 0.1323, 0.1401, 0.9891], ["O", 0.8093, 0.4928, 0.9466], ["Mg", 0.6457, 0.1453, 0.5086], ["O", 0.2021, 0.7403, 0.7084], ["O", 0.7471, 0.5037, 0.5443], ["O", 0.7839, 0.041, 0.8607], ["O", 0.7778, 0.7652, 0.4824], ["Hf", 0.851, 0.1681, 0.9032], ["O", 0.0065, 0.5384, 0.4828], ["O", 0.7071, 0.2964, 0.4856], ["O", 0.7875, 0.0336, 0.9508], ["O", 0.1081, 0.543, 0.668], ["Mg", 0.3769, 0.888, 0.9239], ["O", 0.8814, 0.3813, 0.4454], ["Mg", 0.2709, 0.5153, 0.7985], ["O", 0.1905, 0.3033, 0.6283], ["O", 0.4366, 0.4618, 0.7883], ["Mg", 0.4607, 0.4333, 0.9172], ["O", 0.4471, 0.3118, 0.8669], ["Mg", 0.4284, 0.1458, 0.7243], ["Mg", 0.3536, 0.3669, 0.522], ["Hf", 0.8945, 0.1489, 0.737], ["Hf", 0.1855, 0.0967, 0.7669], ["Mg", 0.9457, 0.9752, 0.8315], ["Mg", 0.6852, 0.6773, 0.5326], ["Mg", 0.9887, 0.4309, 0.9252], ["O", 0.4791, 0.0059, 0.8902], ["Mg", 0.2773, 0.2633, 0.8521], ["Mg", 0.745, 0.6599, 0.6951], ["O", 0.9895, 0.0392, 0.8954], ["O", 0.2093, 0.848, 0.8909], ["Mg", 0.7558, 0.1273, 0.5908], ["Mg", 0.8923, 0.2602, 0.6436], ["O", 0.2221, 0.4611, 0.5449], ["O", 0.2439, 0.1637, 0.8991], ["O", 0.9247, 0.6895, 0.7094], ["O", 0.9353, 0.4258, 0.6229], ["Mg", 0.7876, 0.4593, 0.7749], ["O", 0.5486, 0.1244, 0.5619], ["O", 0.4845, 0.8863, 0.644], ["Mg", 0.8713, 0.4205, 0.5099], ["O", 0.7089, 0.2947, 0.628], ["Mg", 0.2744, 0.6357, 0.6631], ["O", 0.9483, 0.7998, 0.8563], ["O", 0.1852, 0.4068, 0.8385], ["O", 0.289, 0.9907, 0.728], ["O", 0.6792, 0.3806, 0.82], ["O", 0.601, 0.1291, 0.9853], ["O", 0.7021, 0.9903, 0.6206], ["O", 0.785, 0.6274, 0.6335], ["Mg", 0.4249, 0.0308, 0.8295], ["O", 0.1232, 0.9622, 0.8057], ["O", 0.2483, 0.7137, 0.4925], ["O", 0.4369, 0.2836, 0.9579], ["O", 0.9914, 0.3099, 0.5388], ["Mg", 0.8684, 0.9015, 0.9167], ["Hf", 0.7368, 0.4372, 0.8782], ["Mg", 0.9787, 0.617, 0.8323], ["O", 0.9733, 0.8095, 0.9571], ["Mg", 0.775, 0.8225, 0.6209], ["O", 0.0516, 0.5762, 0.8887], ["O", 0.2038, 0.4726, 0.7396], ["O", 0.8459, 0.987, 0.7707], ["Hf", 0.077, 0.6139, 0.7361], ["O", 0.3802, 0.8766, 0.4541], ["O", 0.5371, 0.0409, 0.477], ["O", 0.323, 0.1635, 0.8007]]}, "definitions": "The barrier for holes is the channel's valence edge less the insulator's, and that for electrons is the insulator's conduction edge less the channel's. By our own rule, the glass's valence edge passes over one filled level for every 20 anions, which in oxides usually puts it 0.2 to 0.7 eV under the highest, and with nitrogen can put it further. Its conduction edge passes over up to as many empty levels that are spread over fewer than ten atoms.", "run_times": ["r²SCAN and HSE06 on the channel's crystal in our DFT code (8 atoms): 26 s on 16 vCPUs (Intel Xeon).", "melt, quench and vibrations of the glass with PET-MAD, 6 runs (121 atoms): 2,111 to 2,794 s each on 4 vCPUs (AMD EPYC).", "r²SCAN relaxation of the glass in our DFT code, 6 runs (121 atoms): 128 to 686 s each on 16 vCPUs (AMD EPYC, Intel Xeon).", "levels of the glass in our DFT code, once with HSE06 and twice with dielectric-dependent PBE0, 6 runs (121 atoms): 360 to 688 s each on 16 vCPUs (AMD EPYC, Intel Xeon).", "melt and quench of the insulator on the channel with PET-MAD, 10 runs (236 atoms): 1,014 to 1,491 s each on 16 vCPUs (AMD EPYC).", "r²SCAN relaxation of the stack in our DFT code, 10 runs (236 atoms): 115 to 279 s each on 16 vCPUs (AMD EPYC, Intel Xeon)."]}